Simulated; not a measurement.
{"formula": "BaNiN3", "space_group": "C2/m", "property": "band gap under pressure", "method": {"name": "r²SCAN, from cells of slightly less and more volume with the shape and atoms relaxed, at 0 K", "program": "dft", "known_error": "In our tests of r²SCAN on nine mostly stiff crystals without moments, the gap's dE/d ln V was on average 1.0 eV from the measured one and its dE/dP 7 meV per GPa, though a soft crystal's error per GPa can be many times that."}, "caution": "Some of these results are doubtful; see the notes after them.", "structure": {"cell": {"a": 11.519, "b": 4.411, "c": 7.71, "beta": 101.69}, "sites": [["Ba", "4i", 0.1726, 0, 0.2976], ["Ni", "4i", 0.4647, 0, 0.3572], ["N", "4i", 0.3549, 0, 0.9935], ["N", "4i", 0.3755, 0, 0.5303], ["N", "4i", 0.4014, 0, 0.1404]], "relaxed_in": "r²SCAN", "starting_structure": "a calculated one from the Alexandria database"}, "values": {"gap_slope_with_pressure_meV_per_GPa": -31.1, "gap_slope_with_log_volume_eV": 1.11, "least_direct_gap_slope_with_log_volume_eV": 0.92, "hydrostatic_bulk_modulus_GPa": 35.6}, "ground_state": {"method": "r²SCAN", "program": "dft", "energy_above_hull_meV_per_atom": 55, "band_gap_eV": 0.61, "magnetic_order": "none"}, "notes_on_the_results": {"notes": ["With 2% less and more volume (steps of 0.02 in ln V), and the shape and atoms relaxed, the pressure changes by +0.76 and −0.67 GPa, which is a bulk modulus of 35.6 GPa. Each 1% of volume changes a by 0.21%, b by 0.55% and c by 0.22%, and the angles too.", "The r²SCAN gap changes by −21 meV when squeezed and by +23 meV when stretched, so dE/d ln V is 1.11 eV and dE/dP is −31.1 meV per GPa.", "The least direct gap changes by −18 meV when squeezed and by +19 meV when stretched, so its dE/d ln V is 0.92 eV and its dE/dP is −25.9 meV per GPa.", "A slope of under 1 eV in the volume is within the method's error, so even its sign is unsure.", "The remaining notes are on the crystal's structure and ground state.", "At its size, the gap in r²SCAN is typically 20 to 40% too narrow, by our tests, and can be under half the real one."]}, "run_times": {"this_property": ["r²SCAN relaxation in a fixed cell, 9 runs (10 atoms, 200 k-points): from 10 s (2 steps) to 19 s (6 steps) on 16 vCPUs (AMD EPYC), summing to 2.0 min.", "r²SCAN single point with band energies, 3 runs (10 atoms, 120 k-points, bands at 60 k-points): 17 to 21 s each on 4 vCPUs (AMD EPYC), summing to 57 s.", "Together these used 36 vCPU-minutes."]}}